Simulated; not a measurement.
{"material": "PbTiO₃/La₀.₅Bi₀.₅ScO₃ on PbTiO₃(001)", "family": "junctions of perovskite oxides", "design": {"substrate": "PbTiO3", "face": "001", "first": "PbTiO3", "second": "La0.5Bi0.5ScO3"}, "junction": "PbTiO₃/La₀.₅Bi₀.₅ScO₃ on PbTiO₃(001)", "structure": "perovskite", "substrate": "PbTiO₃", "face": "(001)", "method": {"program": "dft", "version": "0.2.0 for most permittivities and relaxations of superlattices", "settings": "PAW at 520 eV. Each layer is relaxed in r²SCAN as a strained bulk crystal. Its band edges are those of a dielectric-dependent hybrid, which is PBE0 with its share of exact exchange set once to the inverse of the layer's electronic permittivity in r²SCAN. r²SCAN adds the shifts from a finer k-mesh and from spin–orbit coupling. The potentials at the atoms of an r²SCAN superlattice line up the two layers, whose middles are held while the interfaces relax, and the barriers are the mean of its two interfaces'."}, "check_against_measurements": {"summary": "The barrier for holes was compared with five measured junctions (Schafranek et al., 2011; Treske et al., 2015; Baniecki et al., 2017; Kim et al., 2019; Hoffmann et al., 2026), which are too few for a verdict. Two of the five are photoemission values that their authors think 0.3 and 0.4 eV too small, and two more junctions were left out since laboratories disagree. Its mean error was 0.58 eV in a value, more than the measured values' mean size of 0.34 eV, and 0.43 eV in a change between two junctions, which beats predicting no change (0.73 eV) only through one of the five. Two barriers calculated as 1.1 eV were measured as 0.16 and 0.30 eV, and one calculated as −0.54 eV as 0.15 eV. HSE06, which hadn't been chosen beforehand, did better on the same five, with 0.37 eV in a value and 0.16 eV in a change. The barrier for electrons did worse than predicting no change, with a mean error of 1.2 eV on six junctions, whose values were derived from valence offsets and gaps, or from tunnelling fits that their authors call underestimates (Kim et al., 2017 and 2019; Cho et al., 2021). Alloys and the gaps are unchecked.", "properties": {"barrier for holes": {"bar": "missed, with too few cases, an error in a change of 0.43 eV, against a bar of 0.35 and 0.73 for predicting no change, and an error in a value of 0.58 eV, against a bar of 0.17", "least_change_taken_as_resolved": "0.75 eV"}}, "failed": {"barrier for electrons": "an error in a change of 0.83 eV, against a bar of 0.13 and 0.27 for predicting no change"}}, "warnings": "An alloy is one small ordered cell, the interfaces are undoped, and the atoms don't vibrate. Whether a layer could be grown, or would relax its strain, separate or take another structure, is untested. Each bulk layer keeps a centre of inversion, so a ferroelectric is calculated unpolarised. The superlattice's free planes can polarise. In five junctions with a titanate, barring their moves in the plane changed the r²SCAN line-up by up to 0.05 eV. Relaxed in the DFT code's r²SCAN, eleven alloys' lattice constants lay from 0.1% below to 0.8% above the interpolated ones, so an alloy's strains can be out by that much. Two B cations in equal amounts are in rock-salt order, whose gap may be far from a random alloy's. The layers share an AO plane at one interface and a BO₂ plane at the other, and the barriers are the mean of the two. Those planes leave no charge even where the cations' valences differ, so any electron gas is left out.", "definitions": "The barrier for electrons is the second layer's conduction edge less the first's, and that for holes is the first's valence edge less the second's. Of the four methods, the last is the result, and the only one that the check against measurements speaks of. The substrate only sets the lattice in the plane. Strain is positive under tension, against a lattice that in an alloy is interpolated linearly between calculated ones.", "barriers_from_the_first_layer_into_the_second_eV": {"r²SCAN": {"electrons": 1.772, "holes": -0.155}, "HSE06": {"electrons": 1.611, "holes": -0.096}, "dielectric-dependent hybrid": {"electrons": 1.816, "holes": 0.127}, "that hybrid with spin–orbit coupling": {"electrons": 1.183, "holes": 0.119}}, "calculated_alignment": "straddling (type I)", "layers": [{"material": "PbTiO₃", "is_an_ordered_model_of_an_alloy": false, "strains_along_the_cell_vectors_in_the_plane_percent": [0.0, 0.0], "principal_strains_in_the_plane_percent": [-0.0, -0.0], "strain_along_the_growth_percent": -0.04, "mean_bonds_A": {"Ti–O": 1.969}, "mean_B_O_B_angles_degrees": {"in the plane": 175.1, "across the plane": 173.2}, "electronic_permittivity_r2scan": 7.59, "share_of_exact_exchange": 0.132, "orbitals_of_the_edges_r2scan": {"valence": {"O 2p": 0.735, "Pb 6s": 0.264}, "conduction": {"Ti 3d": 0.999}}, "gap_eV": {"r²SCAN": 1.869, "HSE06": 2.681, "dielectric-dependent hybrid": 2.5, "that hybrid with spin–orbit coupling": 2.467}, "structure_before_relaxing_A": {"symbols": ["O", "O", "O", "O", "O", "O", "O", "O", "O", "O", "O", "O", "Ti", "Ti", "Ti", "Ti", "Pb", "Pb", "Pb", "Pb"], "cell": [[5.564, 0.0, 0.0], [0.0, 5.564, 0.0], [0.0, 0.0, 7.869]], "positions": [[1.2519, 1.5301, -0.196717], [4.0339, 1.2519, 0.196717], [1.5301, 4.3121, -0.196717], [4.3121, 4.0339, 0.196717], [0.278211, 0.0, 1.96725], [2.503789, 2.782, 1.96725], [1.2519, 1.5301, 4.131217], [4.0339, 1.2519, 3.737783], [1.5301, 4.3121, 4.131217], [4.3121, 4.0339, 3.737783], [-0.278211, 0.0, 5.90175], [3.060211, 2.782, 5.90175], [0.0, 0.0, 0.0], [2.782, 2.782, 0.0], [0.0, 0.0, 3.9345], [2.782, 2.782, 3.9345], [2.782, 0.0, 1.96725], [0.0, 2.782, 1.96725], [2.782, 0.0, 5.90175], [0.0, 2.782, 5.90175]]}, "structure_after_relaxing_A": {"symbols": ["O", "O", "O", "O", "O", "O", "O", "O", "O", "O", "O", "O", "Ti", "Ti", "Ti", "Ti", "Pb", "Pb", "Pb", "Pb"], "cell": [[5.564, 0.0, 0.0], [0.0, 5.564, 0.0], [0.0, 0.0, 7.865504]], "positions": [[1.386644, 1.395378, 7.780727], [4.168644, 1.386622, 0.084777], [1.395356, 4.177378, 7.780727], [4.177356, 4.168622, 0.084777], [0.11745, 0.000307, 1.966376], [2.66455, 2.782307, 1.966376], [1.386644, 1.395378, 4.017528], [4.168644, 1.386622, 3.847975], [1.395356, 4.177378, 4.017528], [4.177356, 4.168622, 3.847975], [5.44655, -0.000307, 5.899128], [2.89945, 2.781693, 5.899128], [-0.0, 0.0, 0.0], [2.782, 2.782, 0.0], [-0.0, 0.0, 3.932752], [2.782, 2.782, 3.932752], [2.786169, -0.000458, 1.966376], [-0.004169, 2.781542, 1.966376], [2.777831, 0.000458, 5.899128], [0.004169, 2.782458, 5.899128]]}}, {"material": "La₀.₅Bi₀.₅ScO₃", "is_an_ordered_model_of_an_alloy": true, "strains_along_the_cell_vectors_in_the_plane_percent": [-2.64, -2.64], "principal_strains_in_the_plane_percent": [-2.64, -2.64], "strain_along_the_growth_percent": 2.66, "mean_bonds_A": {"Sc–O": 2.092}, "mean_B_O_B_angles_degrees": {"in the plane": 144.8, "across the plane": 149.8}, "electronic_permittivity_r2scan": 5.34, "share_of_exact_exchange": 0.187, "orbitals_of_the_edges_r2scan": {"valence": {"O 2p": 0.783, "La 5d": 0.007, "La 4f": 0.011, "Bi 6s": 0.179, "Bi 6p": 0.014}, "conduction": {"O 2s": 0.063, "O 2p": 0.142, "Sc 3d": 0.198, "La 5d": 0.021, "La 4f": 0.027, "Bi 6p": 0.534}}, "gap_eV": {"r²SCAN": 3.486, "HSE06": 4.196, "dielectric-dependent hybrid": 4.443, "that hybrid with spin–orbit coupling": 3.769}, "structure_before_relaxing_A": {"symbols": ["O", "O", "O", "O", "O", "O", "O", "O", "O", "O", "O", "O", "Sc", "Sc", "Sc", "Sc", "La", "Bi", "La", "Bi"], "cell": [[5.564, 0.0, 0.0], [0.0, 5.564, 0.0], [0.0, 0.0, 8.212896]], "positions": [[1.2519, 1.5301, -0.205328], [4.0339, 1.2519, 0.205328], [1.5301, 4.3121, -0.205328], [4.3121, 4.0339, 0.205328], [0.278192, 0.0, 2.053224], [2.503808, 2.782, 2.053224], [1.2519, 1.5301, 4.311776], [4.0339, 1.2519, 3.90112], [1.5301, 4.3121, 4.311776], [4.3121, 4.0339, 3.90112], [-0.278192, 0.0, 6.159672], [3.060192, 2.782, 6.159672], [0.0, 0.0, 0.0], [2.782, 2.782, 0.0], [0.0, 0.0, 4.106448], [2.782, 2.782, 4.106448], [2.782, 0.0, 2.053224], [0.0, 2.782, 2.053224], [2.782, 0.0, 6.159672], [0.0, 2.782, 6.159672]]}, "structure_after_relaxing_A": {"symbols": ["O", "O", "O", "O", "O", "O", "O", "O", "O", "O", "O", "O", "Sc", "Sc", "Sc", "Sc", "La", "Bi", "La", "Bi"], "cell": [[5.564, 0.0, 0.0], [0.0, 5.564, 0.0], [0.0, 0.0, 8.29691]], "positions": [[1.092923, 1.691342, 7.7812], [3.832377, 1.062755, 0.337382], [1.731623, 4.501245, 7.959528], [4.471077, 3.872658, 0.51571], [0.493884, 0.166473, 2.074228], [2.191182, 2.885369, 2.074228], [1.092923, 1.691342, 4.664165], [3.832377, 1.062755, 3.811073], [1.731623, 4.501245, 4.485837], [4.471077, 3.872658, 3.632745], [5.070116, -0.166473, 6.222683], [3.372818, 2.678631, 6.222683], [0.0, -0.0, 0.0], [2.782, 2.782, 0.0], [0.0, -0.0, 4.148455], [2.782, 2.782, 4.148455], [2.837898, -0.209485, 2.074228], [-0.055997, 2.598988, 2.074228], [2.726102, 0.209485, 6.222683], [0.055997, 2.965012, 6.222683]]}}], "superlattice": {"thicknesses_A": {"La₀.₅Bi₀.₅ScO₃": 22.8, "PbTiO₃": 25.6}, "atoms_held": [1, 3, 6, 8, 11, 14, 17, 20, 23, 26, 29, 31, 34, 36, 39, 42, 45, 48, 51, 53, 56, 59, 63, 66, 70, 73, 76, 79, 82, 85, 89, 92, 95, 98, 102, 105, 108, 111, 115, 118], "structure_before_relaxing_A": {"symbols": ["O", "O", "O", "O", "O", "O", "O", "O", "O", "O", "O", "O", "O", "O", "O", "O", "O", "O", "O", "O", "O", "O", "O", "O", "O", "O", "O", "O", "O", "O", "O", "O", "O", "Sc", "Sc", "Sc", "Sc", "Sc", "Sc", "Sc", "Sc", "Sc", "Sc", "Sc", "La", "La", "La", "Bi", "Bi", "Bi", "La", "La", "Bi", "Bi", "Bi", "O", "O", "O", "O", "O", "O", "O", "O", "O", "O", "O", "O", "O", "O", "O", "O", "O", "O", "O", "O", "O", "O", "O", "O", "O", "O", "O", "O", "O", "O", "O", "O", "O", "O", "O", "O", "O", "O", "O", "Ti", "Ti", "Ti", "Ti", "Ti", "Ti", "Ti", "Ti", "Ti", "Ti", "Ti", "Ti", "Ti", "Pb", "Pb", "Pb", "Pb", "Pb", "Pb", "Pb", "Pb", "Pb", "Pb", "Pb", "Pb", "Pb"], "cell": [[5.564, 0.0, 0.0], [0.0, 5.564, 0.0], [0.0, 0.0, 48.37939]], "positions": [[1.092923, 1.691342, 47.86368], [1.092923, 1.691342, 7.7812], [1.092923, 1.691342, 16.07811], [3.832377, 1.062755, 8.634292], [3.832377, 1.062755, 16.931202], [1.731623, 4.501245, 48.042008], [1.731623, 4.501245, 7.959528], [1.731623, 4.501245, 16.256438], [4.471077, 3.872658, 8.81262], [4.471077, 3.872658, 17.10953], [0.493884, 0.166473, 2.074228], [0.493884, 0.166473, 10.371138], [0.493884, 0.166473, 18.668048], [2.191182, 2.885369, 2.074228], [2.191182, 2.885369, 10.371138], [2.191182, 2.885369, 18.668048], [1.092923, 1.691342, 4.664165], [1.092923, 1.691342, 12.961075], [1.092923, 1.691342, 21.257985], [3.832377, 1.062755, 3.811073], [3.832377, 1.062755, 12.107983], [3.832377, 1.062755, 20.404893], [1.731623, 4.501245, 4.485837], [1.731623, 4.501245, 12.782747], [1.731623, 4.501245, 21.079657], [4.471077, 3.872658, 3.632745], [4.471077, 3.872658, 11.929655], [4.471077, 3.872658, 20.226565], [5.070116, 5.397527, 6.222683], [5.070116, 5.397527, 14.519593], [3.372818, 2.678631, 6.222683], [3.372818, 2.678631, 14.519593], [3.372818, 2.678631, 22.816503], [0.0, 0.0, -0.0], [0.0, 0.0, 8.29691], [0.0, 0.0, 16.59382], [2.782, 2.782, 8.29691], [2.782, 2.782, 16.59382], [0.0, 0.0, 4.148455], [0.0, 0.0, 12.445365], [0.0, 0.0, 20.742275], [2.782, 2.782, 4.148455], [2.782, 2.782, 12.445365], [2.782, 2.782, 20.742275], [2.837898, 5.354515, 2.074228], [2.837898, 5.354515, 10.371138], [2.837898, 5.354515, 18.668048], [5.508003, 2.598988, 2.074228], [5.508003, 2.598988, 10.371138], [5.508003, 2.598988, 18.668048], [2.726102, 0.209485, 6.222683], [2.726102, 0.209485, 14.519593], [0.055997, 2.965012, 6.222683], [0.055997, 2.965012, 14.519593], [0.055997, 2.965012, 22.816503], [1.386644, 1.395378, 24.698102], [1.386644, 1.395378, 32.563606], [1.386644, 1.395378, 40.42911], [4.168644, 1.386622, 24.867656], [4.168644, 1.386622, 32.73316], [4.168644, 1.386622, 40.598664], [4.168644, 1.386622, 0.084777], [1.395356, 4.177378, 24.698102], [1.395356, 4.177378, 32.563606], [1.395356, 4.177378, 40.42911], [4.177356, 4.168622, 24.867656], [4.177356, 4.168622, 32.73316], [4.177356, 4.168622, 40.598664], [4.177356, 4.168622, 0.084777], [0.11745, 0.000307, 26.749255], [0.11745, 0.000307, 34.614759], [0.11745, 0.000307, 42.480263], [2.66455, 2.782307, 26.749255], [2.66455, 2.782307, 34.614759], [2.66455, 2.782307, 42.480263], [1.386644, 1.395378, 28.800407], [1.386644, 1.395378, 36.665911], [1.386644, 1.395378, 44.531415], [4.168644, 1.386622, 28.630854], [4.168644, 1.386622, 36.496358], [4.168644, 1.386622, 44.361862], [1.395356, 4.177378, 28.800407], [1.395356, 4.177378, 36.665911], [1.395356, 4.177378, 44.531415], [4.177356, 4.168622, 28.630854], [4.177356, 4.168622, 36.496358], [4.177356, 4.168622, 44.361862], [5.44655, 5.563693, 22.816503], [5.44655, 5.563693, 30.682007], [5.44655, 5.563693, 38.547511], [5.44655, 5.563693, 46.413015], [2.89945, 2.781693, 30.682007], [2.89945, 2.781693, 38.547511], [2.89945, 2.781693, 46.413015], [0.0, 0.0, 24.782879], [0.0, 0.0, 32.648383], [0.0, 0.0, 40.513887], [2.782, 2.782, 24.782879], [2.782, 2.782, 32.648383], [2.782, 2.782, 40.513887], [2.782, 2.782, 0.0], [0.0, 0.0, 28.715631], [0.0, 0.0, 36.581135], [0.0, 0.0, 44.446639], [2.782, 2.782, 28.715631], [2.782, 2.782, 36.581135], [2.782, 2.782, 44.446639], [2.786169, 5.563542, 26.749255], [2.786169, 5.563542, 34.614759], [2.786169, 5.563542, 42.480263], [5.559831, 2.781542, 26.749255], [5.559831, 2.781542, 34.614759], [5.559831, 2.781542, 42.480263], [2.777831, 0.000458, 22.816503], [2.777831, 0.000458, 30.682007], [2.777831, 0.000458, 38.547511], [2.777831, 0.000458, 46.413015], [0.004169, 2.782458, 30.682007], [0.004169, 2.782458, 38.547511], [0.004169, 2.782458, 46.413015]]}, "structure_after_relaxing_A": {"symbols": ["O", "O", "O", "O", "O", "O", "O", "O", "O", "O", "O", "O", "O", "O", "O", "O", "O", "O", "O", "O", "O", "O", "O", "O", "O", "O", "O", "O", "O", "O", "O", "O", "O", "Sc", "Sc", "Sc", "Sc", "Sc", "Sc", "Sc", "Sc", "Sc", "Sc", "Sc", "La", "La", "La", "Bi", "Bi", "Bi", "La", "La", "Bi", "Bi", "Bi", "O", "O", "O", "O", "O", "O", "O", "O", "O", "O", "O", "O", "O", "O", "O", "O", "O", "O", "O", "O", "O", "O", "O", "O", "O", "O", "O", "O", "O", "O", "O", "O", "O", "O", "O", "O", "O", "O", "O", "Ti", "Ti", "Ti", "Ti", "Ti", "Ti", "Ti", "Ti", "Ti", "Ti", "Ti", "Ti", "Ti", "Pb", "Pb", "Pb", "Pb", "Pb", "Pb", "Pb", "Pb", "Pb", "Pb", "Pb", "Pb", "Pb"], "cell": [[5.564, 0.0, 0.0], [0.0, 5.564, 0.0], [0.0, 0.0, 48.37939]], "positions": [[1.174603, 1.704468, 48.313281], [1.092923, 1.691342, 7.7812], [1.085381, 1.699265, 16.075833], [3.832377, 1.062755, 8.634292], [3.81719, 1.066699, 16.896051], [1.722, 4.40995, 48.350332], [1.731623, 4.501245, 7.959528], [1.719463, 4.513051, 16.269815], [4.471077, 3.872658, 8.81262], [4.437128, 3.907005, 17.155597], [0.426857, 0.199732, 2.129577], [0.493884, 0.166473, 10.371138], [0.444268, 0.24958, 18.644249], [2.27779, 2.836188, 2.088261], [2.191182, 2.885369, 10.371138], [2.218017, 2.855698, 18.650662], [1.094643, 1.690665, 4.665029], [1.092923, 1.691342, 12.961075], [0.960251, 1.819727, 21.065039], [3.832816, 1.052156, 3.847229], [3.832377, 1.062755, 12.107983], [3.849009, 1.095745, 20.341146], [1.749266, 4.511511, 4.45189], [1.731623, 4.501245, 12.782747], [1.767437, 4.568155, 20.852461], [4.474082, 3.865542, 3.663987], [4.471077, 3.872658, 11.929655], [4.550755, 3.815272, 20.571345], [5.07241, 5.402767, 6.23994], [5.070116, 5.397527, 14.519593], [3.371786, 2.674732, 6.233793], [3.372818, 2.678631, 14.519593], [3.153951, 2.757687, 22.810739], [0.016995, -0.062401, 0.082519], [0.0, 0.0, 8.29691], [-0.027383, 0.000194, 16.56702], [2.782, 2.782, 8.29691], [2.795209, 2.793837, 16.5861], [-0.016265, -0.01931, 4.187002], [0.0, 0.0, 12.445365], [0.030725, 0.044505, 20.708871], [2.80942, 2.780378, 4.163124], [2.782, 2.782, 12.445365], [2.710266, 2.769285, 20.724561], [2.824536, 5.35124, 2.122624], [2.837898, 5.354515, 10.371138], [2.813001, 5.369108, 18.624173], [5.548303, 2.540406, 2.034086], [5.508003, 2.598988, 10.371138], [5.549126, 2.549852, 18.763331], [2.723394, 0.206174, 6.224452], [2.726102, 0.209485, 14.519593], [0.055712, 2.946574, 6.217712], [0.055997, 2.965012, 14.519593], [-0.186479, 3.091439, 22.673048], [1.381677, 1.370023, 24.618151], [1.386644, 1.395378, 32.563606], [1.37545, 1.470106, 40.424946], [4.162464, 1.297086, 24.890751], [4.168644, 1.386622, 32.73316], [4.181949, 1.45514, 40.58899], [3.924922, 1.262733, 0.408715], [1.455232, 4.143522, 24.627563], [1.395356, 4.177378, 32.563606], [1.415718, 4.252128, 40.430344], [4.254319, 4.054223, 24.914417], [4.177356, 4.168622, 32.73316], [4.168043, 4.233607, 40.588343], [4.319923, 3.935027, 0.500829], [0.165154, -0.099203, 26.738797], [0.11745, 0.000307, 34.614759], [0.126265, 0.111194, 42.4766], [2.672416, 2.676947, 26.739213], [2.66455, 2.782307, 34.614759], [2.666552, 2.885126, 42.489905], [1.422614, 1.311866, 28.802496], [1.386644, 1.395378, 36.665911], [1.378311, 1.495726, 44.549989], [4.167952, 1.307528, 28.631081], [4.168644, 1.386622, 36.496358], [4.192869, 1.485003, 44.346117], [1.394846, 4.101832, 28.806067], [1.395356, 4.177378, 36.665911], [1.423265, 4.269965, 44.555597], [4.207065, 4.088291, 28.624233], [4.177356, 4.168622, 36.496358], [4.154868, 4.251384, 44.359045], [5.346478, 5.359113, 22.824912], [5.456172, 5.490909, 30.678482], [5.44655, 5.563693, 38.547511], [5.405094, 5.687226, 46.376237], [2.908851, 2.711063, 30.67912], [2.89945, 2.781693, 38.547511], [2.968369, 2.861908, 46.479202], [-0.008318, 0.135711, 24.780039], [0.0, 0.0, 32.648383], [-0.007649, -0.09383, 40.513723], [2.781131, 2.896729, 24.781537], [2.782, 2.782, 32.648383], [2.782486, 2.690221, 40.505451], [2.732271, 2.734009, 0.065376], [0.006374, 0.113014, 28.712848], [0.0, 0.0, 36.581135], [-0.021117, -0.110782, 44.466532], [2.781115, 2.894597, 28.714814], [2.782, 2.782, 36.581135], [2.792172, 2.679644, 44.4483], [2.769377, 5.770926, 26.741016], [2.786169, 5.563542, 34.614759], [2.751792, 5.355193, 42.475374], [5.542352, 2.991271, 26.730307], [5.559831, 2.781542, 34.614759], [5.566898, 2.568098, 42.470568], [2.719573, 0.129266, 22.738344], [2.778612, 0.154839, 30.685181], [2.777831, 0.000458, 38.547511], [2.743317, -0.175117, 46.402439], [-0.005832, 2.93853, 30.683273], [0.004169, 2.782458, 38.547511], [-0.006513, 2.595442, 46.379594]]}}, "run_times": ["r²SCAN relaxation of a strained layer in the DFT code, 4 runs (20 atoms): 33 to 81 s each on 16 vCPUs (AMD EPYC, Intel Xeon).", "r²SCAN bands and permittivity of a strained layer in the DFT code, 2 runs (20 atoms): 102 to 142 s each on 16 vCPUs (Intel Xeon).", "r²SCAN, HSE06, dielectric-dependent hybrid and spin–orbit levels of a strained layer in the DFT code, 2 runs (20 atoms): 115 to 218 s each on 16 vCPUs (AMD EPYC, Intel Xeon).", "r²SCAN relaxation of the superlattice (120 atoms): 806 s on 16 vCPUs (Intel Xeon)."]}